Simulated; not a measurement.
{"formula": "MgRhIrO6", "space_group": "P-31c", "property": "band gap", "method": {"name": "HSE06, without phonons or spin–orbit coupling", "program": "dft", "known_error": "In our tests HSE06 and r²SCAN disagreed on which magnets are half-metals, as on Co₂MnSi and Co₂FeSi, and we have no test of one spin's gap against measurement."}, "notes": ["HSE06 exaggerates a metal's splitting of the spins, and can make a half-metal of one that really has no such gap, or no moments.", "The calculation keeps the crystal's symmetry, so it could miss a gap that needs orbitals or charges to order, or atoms to pair.", "Spin–orbit coupling, which is left out, can open a gap in a partly filled 4d or 5d shell.", "An atomic sphere holds only a third to three quarters of a 4d or 5d ion's spin.", "The remaining notes are on the crystal's structure and ground state.", "Without a U, r²SCAN can turn an insulating oxide or halide with moments into a metal.", "The magnetic orders were compared without spin–orbit coupling, which is strong on Rh and Ir, and can change which is lowest.", "r²SCAN can give a metal moments that are too large, or that the real one lacks, and can choose the wrong order."], "caution": "Some of these results are doubtful; see the notes after them.", "values": {"band_gap_eV": 0.0, "gap_of_one_spin_eV": 3.05, "sizes_of_the_largest_moments_within_atomic_spheres_μB": {"Ir": 0.94, "Rh": 0.49, "O": 0.33}}, "structure": {"cell": {"a": 5.013, "c": 8.417}, "sites": [["Mg", "2c", "1/3", "2/3", 0.25], ["Rh", "2b", 0, 0, 0], ["Ir", "2d", "2/3", "1/3", 0.25], ["O", "12i", 0.0116, 0.3425, 0.6243]], "relaxed_in": "r²SCAN", "starting_structure": "a calculated one from the Alexandria database"}, "ground_state": {"method": "r²SCAN", "program": "dft", "energy_above_hull_meV_per_atom": 109, "band_gap_eV": 0.0, "band_gap_with_spin_orbit_eV": 0.0, "magnetic_order": "ferromagnetic"}, "notes_on_the_results": {"notes": ["It is a half-metal in HSE06: the majority spin has a gap of 3.05 eV, with the Fermi level about 0.5 eV above the gap's lower edge.", "In r²SCAN it isn't a half-metal.", "HSE06's run for the gap ends with other moments than the ground state's: the net moment per formula unit goes from 2.64 to 4.00 μB."]}, "run_times": {"this_property": ["HSE06 single point with band energies, 2 runs (18 atoms, 81 k-points, bands at 13 k-points, spin-polarised): 2.8 to 3.1 min each on 16 vCPUs (Intel Xeon).", "PBEsol+U single point, 7 runs (18 atoms, 18 k-points, spin-polarised): 8 to 16 s each on 4 vCPUs (Intel Xeon), summing to 73 s.", "PBEsol+U search for the lowest filling of the orbitals (18 atoms, 18 k-points, spin-polarised, light settings): 61 s on 4 vCPUs (Intel Xeon).", "Together these used 1.7 vCPU-hours."]}}